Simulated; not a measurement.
{"subject": "Segregation of Ag to the coincidence interface of Rh(111) with Ti-terminated TiN(111)", "series": ["Guests at the coincidence interface of Rh(111) with Ti-terminated TiN(111), in which the guest changes", "Ag at the interfaces of Rh (fcc), in which the other material or the faces that meet changes"], "method": "Plane-wave PAW r²SCAN, at a cutoff of 510 eV, with no spin–orbit coupling, zero-point energy or entropy. The periodic cell has 187 sites and one guest for every 1.00 nm² of the interface, 10.7 Å from its images. Its size is fixed, and its second interface, whose atoms are held, is 13.2 Å away across the Rh. The learned potential PET-MAD proposed forms at the interface from 27 starts. r²SCAN relaxed 7 of those forms, mostly the likeliest to be lowest. The perfect crystal, in a cell of 108 sites, was searched likewise. The starts had the guest both on sites and in holes, and an atom that it replaces goes to the perfect crystal. A guest beside a vacancy wasn't tried, and a large one may lie lower there. Nor was it tried on the sites of the TiN or inside that, where it may lie lower. Relaxations ran to 0.015 eV/Å, looser than the program's default, on 4 k-points with a Gaussian smearing of 0.25 eV. Each energy is a single point on 25 k-points, at a smearing of 0.15 eV, with a search for lower electronic states, extrapolated to no smearing. In those the program solves a few k-points and interpolates to the rest, which isn't its default, and the search's trials take a coarser mesh. The other cells' meshes are about as dense. The other methods are such single points on r²SCAN's lowest structures, scaled to their own volume of Rh: PBEsol (480 eV, lengths × 0.9943) and RPBE (480 eV, lengths × 1.0142). Neighbours are an element's atoms up to 1.25 times as far as its nearest. A segregation energy is a form's energy less that of the guest's lowest form in the perfect crystal, so a negative one means that the interface binds it. Whether the guest would dissolve or precipitate isn't tested.", "known_errors": "In our tests on 6 cases at interfaces, twice the area moved the lowest segregation energy by 0.04 eV on average (8% of the mean size, and at most 0.11 eV), and the change in the work of separation by 0.07 eV on average (8% of the mean size, and at most 0.18 eV). Harder searches on other potentials found a form over 0.05 eV lower, in the bulk or at the interface, in none of 20 random cases, and on the faces in 4 of 20. None of those tests had a compound wire or SiO2. ", "lab_check": "Too few measurements could be compared to pass or fail our segregation energies at interfaces. Against the only one, a loosely measured enthalpy at Al's interface with Al₂O₃, r²SCAN bound the guest too weakly, by 57% of the measured size.", "clean_interface": {"method": "r²SCAN", "surface_cells_of_wire_and_partner": [16, 13], "angle_between_their_shortest_lattice_vectors_deg": 13.9, "wire_strain_percent": 0, "partner_principal_strains_percent": [-0.4, -0.4], "wire_thickness_A": 13.2, "partner_thickness_A": 9.4, "wire_atoms_in_a_full_layer": 16, "wire_atoms_added_at_the_interface": 0, "wires_outer_layers": [{"atoms": 16, "spacing_from_the_partners_first_layer_A": 2.15}], "pairs_across_the_interface": {"Rh-N": {"shortest_A": 3.32}, "Rh-Ti": {"shortest_A": 2.34, "within_3.62_A": {"pairs_per_nm2": 54.0, "mean_A": 2.91}}}, "work_of_separation_J_m2": 5.56, "work_of_parting_one_layer_within_the_wire_J_m2": 3.4, "found_by": "learned potentials' searches over translations and the number of the wire's atoms, with the lowest forms relaxed in r²SCAN. The orientation and termination were chosen, and the interface was kept sharp."}, "in_the_perfect_crystal": [{"form": "in place of Rh", "r²SCAN": {"site_without_the_guest": {"neighbours": "12 Rh at a mean 2.69 Å", "Voronoi_volume_A3": 13.7}, "guest_to_neighbours_A": {"Rh": [2.73, 2.73, 2.73, 2.73, 2.73, 2.73, 2.73, 2.73, 2.73, 2.73, 2.73, 2.73]}, "guest_Voronoi_volume_A3": 14.4, "largest_move_of_the_host_A": 0.04, "guest_Bader_charge_e": 0.06, "guest_Hirshfeld_moment_muB": 0.0}, "PBEsol": {"guest_Hirshfeld_moment_muB": 0.0}, "RPBE": {"guest_Hirshfeld_moment_muB": 0.0}}], "at_the_interface": [{"form": "in place of Rh, 3.3 Å from the plane", "such_places_per_nm2": 3.0, "r²SCAN": {"site_without_the_guest": {"neighbours": "12 Rh at a mean 2.71 Å", "Voronoi_volume_A3": 14.0}, "guest_to_neighbours_A": {"Rh": [2.71, 2.73, 2.73, 2.73, 2.76, 2.76, 2.76, 2.77, 2.77, 2.77, 2.78, 2.8]}, "guest_Voronoi_volume_A3": 14.8, "largest_move_of_the_host_A": 0.08, "guest_Bader_charge_e": 0.05, "guest_Hirshfeld_moment_muB": 0.0, "segregation_energy_eV": -0.35}, "PBEsol": {"guest_Hirshfeld_moment_muB": 0.0}, "RPBE": {"guest_Hirshfeld_moment_muB": 0.0}}, {"form": "in place of Rh, 3.3 Å from the plane", "such_places_per_nm2": 3.0, "r²SCAN": {"site_without_the_guest": {"neighbours": "12 Rh at a mean 2.71 Å", "Voronoi_volume_A3": 14.0}, "guest_to_neighbours_A": {"Rh": [2.71, 2.72, 2.72, 2.73, 2.74, 2.74, 2.75, 2.76, 2.77, 2.78, 2.79, 2.81]}, "guest_Voronoi_volume_A3": 14.8, "largest_move_of_the_host_A": 0.08, "guest_Bader_charge_e": 0.05, "guest_Hirshfeld_moment_muB": 0.0, "segregation_energy_eV": -0.35}}, {"form": "in place of Rh, 3.3 Å from the plane", "such_places_per_nm2": 3.0, "r²SCAN": {"site_without_the_guest": {"neighbours": "12 Rh at a mean 2.70 Å", "Voronoi_volume_A3": 13.9}, "guest_to_neighbours_A": {"Rh": [2.71, 2.72, 2.72, 2.72, 2.74, 2.74, 2.74, 2.74, 2.76, 2.77, 2.78, 2.81]}, "guest_Voronoi_volume_A3": 14.7, "largest_move_of_the_host_A": 0.07, "guest_Bader_charge_e": 0.06, "guest_Hirshfeld_moment_muB": 0.0, "segregation_energy_eV": -0.34}}, {"form": "in place of Rh, 3.4 Å from the plane", "such_places_per_nm2": 3.0, "r²SCAN": {"site_without_the_guest": {"neighbours": "12 Rh at a mean 2.70 Å", "Voronoi_volume_A3": 13.9}, "guest_to_neighbours_A": {"Rh": [2.68, 2.7, 2.71, 2.73, 2.74, 2.74, 2.75, 2.75, 2.76, 2.77, 2.78, 2.82]}, "guest_Voronoi_volume_A3": 14.6, "largest_move_of_the_host_A": 0.08, "guest_Bader_charge_e": 0.05, "guest_Hirshfeld_moment_muB": 0.0, "segregation_energy_eV": -0.29}}, {"form": "in place of Rh, 3.3 Å from the plane", "such_places_per_nm2": 3.0, "r²SCAN": {"site_without_the_guest": {"neighbours": "12 Rh at a mean 2.70 Å", "Voronoi_volume_A3": 13.9}, "guest_to_neighbours_A": {"Rh": [2.72, 2.73, 2.73, 2.73, 2.73, 2.74, 2.75, 2.75, 2.75, 2.76, 2.76, 2.78]}, "guest_Voronoi_volume_A3": 14.6, "largest_move_of_the_host_A": 0.11, "guest_Bader_charge_e": 0.05, "guest_Hirshfeld_moment_muB": 0.0, "segregation_energy_eV": -0.29}}, {"form": "in place of Rh, 3.4 Å from the plane (the tightest site)", "such_places_per_nm2": 1.0, "r²SCAN": {"site_without_the_guest": {"neighbours": "12 Rh at a mean 2.68 Å", "Voronoi_volume_A3": 13.7}, "guest_to_neighbours_A": {"Rh": [2.69, 2.7, 2.7, 2.71, 2.71, 2.71, 2.74, 2.74, 2.74, 2.76, 2.76, 2.76]}, "guest_Voronoi_volume_A3": 14.3, "largest_move_of_the_host_A": 0.05, "guest_Bader_charge_e": 0.05, "guest_Hirshfeld_moment_muB": 0.0, "segregation_energy_eV": -0.18}}, {"form": "in place of Rh, 1.1 Å from the plane (the roomiest site)", "such_places_per_nm2": 3.0, "r²SCAN": {"site_without_the_guest": {"neighbours": "2 Ti at a mean 2.62 Å, 9 Rh at a mean 2.71 Å and 2 N at a mean 3.71 Å", "Voronoi_volume_A3": 14.2}, "guest_to_neighbours_A": {"Ti": [2.61, 2.85, 3.2], "Rh": [2.67, 2.68, 2.7, 2.71, 2.75, 2.75, 2.76, 2.77, 2.83], "N": [3.41, 4.09]}, "guest_Voronoi_volume_A3": 14.9, "largest_move_of_the_host_A": 0.08, "guest_Bader_charge_e": -0.28, "guest_Hirshfeld_moment_muB": 0.0, "segregation_energy_eV": 0.03}}], "lowest_form": {"segregation_energy_eV": {"r²SCAN": -0.35, "PBEsol": -0.3, "RPBE": -0.32}, "agreement": "The methods agree on the sign. In r²SCAN, PBEsol and RPBE the interface binds the guest. They span 0.05 eV, or 14% of the largest."}, "cohesion": {"method": "The cell is parted between its two materials by 13 Å of vacuum, with a dipole correction, and relaxed. The change in the work of separation is the guest's energy on the faces less that in its lowest form at the interface (Rice and Wang's measure), so a positive one strengthens it and a negative one embrittles it. This is ideal brittle parting, with no plasticity, and it matters only as far as the guest gathers there. r²SCAN relaxed 4 of the potential's forms on the faces. The two materials stay joined at the cell's second interface.", "lab_check": "This sort missed its lab check, of the sign of a guest's effect on adhesion. With the guest in the lowest form that counted on either face, r²SCAN (in some cases r²SCAN+rVV10) had the right sign in 12 of 13 cases where it lowers a measured adhesion, and in 6 of 11 where it raises one (3 of 11 before we found values on oxides' faces unsound, and stopped counting them). With the guest kept on the wire's face those were 9 of 13 and 9 of 11. Most of the measurements are loose, and a bare face can be far more reactive than a real one.", "doubts": ["Some of these results are doubtful; see the notes after them."], "with_the_guest_on_the_face_of_the_wire": {"form": "in place of Rh, 0.4 Å beyond the outermost plane of the face of Rh", "r²SCAN": {"site_without_the_guest": {"neighbours": "9 Rh at a mean 2.68 Å"}, "guest_off_that_site_A": 0.41, "guest_to_neighbours_A": {"Rh": [2.77, 2.77, 2.77, 2.77, 2.77, 2.77, 2.96, 2.97, 2.97]}, "largest_move_of_the_host_A": 0.06, "guest_Bader_charge_e": 0.04, "guest_Hirshfeld_moment_muB": 0.01, "change_in_work_function_eV": -0.03, "segregation_energy_eV": -1.14}, "PBEsol": {"guest_Hirshfeld_moment_muB": 0.0}, "RPBE": {"guest_Hirshfeld_moment_muB": 0.0}, "change_in_work_of_separation_eV_per_guest": {"r²SCAN": -0.79, "PBEsol": -0.83, "RPBE": -0.79}}, "with_the_guest_on_the_face_of_the_other_material": {"form": "added, 2.1 Å beyond the outermost plane of the face of TiN", "r²SCAN": {"guest_to_neighbours_A": {"Ti": [2.76, 2.76, 2.76], "N": [3.68, 3.68, 3.68]}, "largest_move_of_the_host_A": 0.02, "guest_Bader_charge_e": -0.67, "guest_Hirshfeld_moment_muB": 0.06, "change_in_work_function_eV": -0.33}, "PBEsol": {"guest_Hirshfeld_moment_muB": 0.08}, "RPBE": {"guest_Hirshfeld_moment_muB": 0.08}}, "notes_on_the_results": {"doubts": ["In r²SCAN, PBEsol and RPBE, on the faces, the cell without the guest is magnetic, and the guest can change its moments.", "The clean Rh parts more easily within itself, so this isn't where the joint would break, and its own atoms may also gain by staying on the other face."]}}, "structure": {"about": "The lowest form at the interface, relaxed in r²SCAN, in Å, from the guest outwards. The interface is normal to z.", "cell": [[10.749, 0.0, 0.0], [-5.375, 9.309, 0.0], [5.375, -3.103, 22.64]], "atoms": "Ag 0.00 0.00 0.00; Rh -2.71 0.02 -0.10; Rh 1.34 -2.37 -0.05; Rh 1.34 2.38 -0.06; Rh 2.73 0.03 -0.05; Rh -1.31 -0.88 2.26; Rh -1.38 -2.40 -0.08; Rh -0.01 -1.56 -2.28; Rh 1.34 0.80 -2.28; Rh -0.02 1.54 2.30; Rh -1.38 2.40 -0.05; Rh -1.36 0.80 -2.29; Rh 1.39 -0.76 2.31; Rh -2.62 1.53 2.20; Rh 2.63 1.57 2.24; Rh 2.65 -1.52 -2.25; Rh -2.68 -1.54 -2.26; Rh -0.02 3.11 -2.25; Rh -0.05 -3.15 2.20; Rh -3.96 -0.80 2.08; Rh 2.67 -3.03 2.21; Rh 4.00 -2.28 -0.09; Ti -1.58 0.12 4.35; Ti 1.32 0.79 4.37; Rh 1.23 3.89 2.20; Rh -4.02 2.35 -0.07; Rh -4.04 -2.32 -0.12; Rh 1.32 -3.87 -2.26; Rh 2.67 3.10 -2.26; Rh 4.02 0.80 -2.26; Rh 4.08 -0.68 2.20; Rh -2.76 -3.16 2.09; Rh -1.36 -3.88 -2.27; Rh -4.03 0.80 -2.27; Rh -2.70 3.12 -2.26; Rh -1.34 -0.77 -4.45; Rh 1.34 -0.76 -4.45; Rh -0.02 1.56 -4.45; Rh -1.39 3.96 2.21; Ti 0.52 -2.04 4.35; Ti -0.72 2.91 4.34; Rh 2.65 -4.63 -0.06; Rh 2.66 4.63 -0.09; Rh -5.35 0.04 -0.08; Rh 2.67 1.58 -4.45; Rh 0.00 -3.10 -4.46; Rh -2.70 1.57 -4.46; N 0.07 -0.38 5.52; Ti -2.33 -2.72 4.34; Ti 3.36 -1.38 4.34; Rh -5.30 1.55 2.21; Rh 4.00 -3.85 -2.27; Rh 5.36 -1.53 -2.27; Rh -4.04 3.89 2.24; Rh 4.02 -0.74 -4.44; Rh 2.67 -3.08 -4.45; Rh -4.04 -0.75 -4.44; Rh -2.70 -3.10 -4.44; Rh 1.31 3.89 -4.44; Rh -1.37 3.89 -4.45; Ti 2.20 3.66 4.34; Ti -3.66 2.25 4.34; N 0.94 2.48 5.52; N -1.99 1.78 5.54; Ti 4.18 1.53 4.32; N 2.97 0.30 5.51; N -2.84 -1.08 5.49; N -0.73 -3.25 5.53; N 2.14 -2.56 5.53; Rh 5.35 -3.01 2.08; Ti -0.29 -4.91 4.34; Ti 2.57 -4.25 4.34; Rh -5.39 3.11 -2.26; Rh 0.01 0.00 -6.64; Ti -0.33 1.29 6.74; Ti -1.16 -1.57 6.72; Ti 1.73 -0.88 6.74; Rh 5.33 -4.62 -0.08; Rh -6.71 2.34 -0.06; Rh -5.39 4.64 -0.07; Rh -2.66 0.00 -6.62; Rh -1.33 -2.34 -6.62; Rh 2.68 0.05 -6.64; Rh 1.31 2.34 -6.64; Rh -5.38 1.58 -4.45; Rh 1.34 -2.29 -6.65; Rh -4.04 3.89 -4.46; Rh -1.35 2.33 -6.66; N 3.83 3.19 5.53; N -4.89 1.05 5.52; Ti -3.23 0.57 6.72; Ti 2.58 1.99 6.74; Ti 6.20 -0.59 4.33; Rh 5.35 -3.08 -4.44; N 5.04 -1.86 5.48; Ti 0.90 -3.74 6.73; Ti 5.47 -3.58 4.34; N 1.33 -5.41 5.55; Ti -2.39 3.44 6.73; Rh 6.70 -3.87 -2.27; Rh -4.04 -2.31 -6.58; Rh 4.02 -2.26 -6.62; Rh -6.78 3.83 2.21; Rh -0.05 4.67 -6.62; Rh -4.02 2.34 -6.65; N 1.33 0.80 7.97; N -1.57 0.09 7.97; Ti 4.62 -0.16 6.71; N 0.49 -2.07 7.98; Ti 3.80 -3.03 6.72; N 4.22 -4.71 5.53; Rh -5.37 0.06 -6.62; N -0.73 2.96 7.98; Rh -2.71 4.69 -6.66; N -2.40 -2.78 7.96; N 3.39 -1.36 7.97; Rh -6.73 3.89 -4.45; Ti -5.28 2.70 6.72; Rh -1.33 0.72 -8.91; N -3.63 2.23 7.99; Rh 0.00 -1.60 -8.91; Rh 1.33 0.80 -8.94; N 4.23 1.50 7.98; Ti 0.08 -0.39 9.21; Rh -2.68 -1.62 -8.78; N 2.56 -4.21 7.99; N -0.33 -4.93 7.99; Rh 2.72 -1.46 -8.91; Rh -0.09 3.14 -8.91; Ti 0.93 2.48 9.21; Ti -1.97 1.76 9.23; Ti 2.98 0.31 9.21; Ti -2.81 -1.11 9.22; Ti 6.70 -2.30 6.69; Rh -5.40 4.66 -6.65; Rh -3.94 0.80 -8.90; Rh -6.75 2.35 -6.65; Ti 2.14 -2.54 9.23; Ti -0.75 -3.26 9.23; N 7.15 -3.96 5.48; Rh -2.70 3.16 -8.94; N 6.29 -0.64 7.96; N 5.46 -3.50 7.96; Ti 5.89 -5.17 6.72; Rh -5.33 -1.47 -8.78; Ti 3.81 3.17 9.22; N -0.32 1.30 10.43; Rh -1.41 5.54 -8.90; N -1.18 -1.59 10.41; N 1.72 -0.88 10.43; Ti 5.05 -1.84 9.21; Ti 1.33 -5.41 9.26; Rh -5.36 3.11 -8.94; N -3.20 0.55 10.42; N 2.58 1.97 10.43; Ti 5.88 1.03 9.23; Ti 0.09 -0.36 -11.04; N 0.88 -3.75 10.46; Rh -6.68 0.85 -8.91; Ti 4.23 -4.68 9.23; Rh -4.08 5.43 -8.94; Ti 0.95 2.44 -11.04; Ti -1.99 1.79 -11.03; N 4.65 -0.18 10.41; Ti 2.94 0.30 -11.04; Ti -2.82 -1.02 -11.03; Rh -8.12 4.65 -6.62; N 3.81 -3.00 10.42; Ti 2.13 -2.57 -11.03; Ti 8.78 -4.45 6.71; Ti -1.13 4.58 -11.04; N -5.26 2.68 10.46; Ti -4.92 1.04 -11.04; Ti 7.12 -3.97 9.21; N 7.54 -5.65 7.97; N 2.99 -5.85 10.46; Ti -4.05 3.90 -11.06; Rh -6.79 5.36 -8.90; Rh -8.16 3.13 -8.91; N 6.70 -2.31 10.38; Ti -5.78 -1.89 -11.03; N 5.89 -5.15 10.41; Ti -6.90 3.17 -11.03; Ti -6.09 6.09 -11.04; Rh -9.51 5.48 -8.78; N 8.75 -4.47 10.42; Ti -8.92 5.30 -11.03"}, "run_times": ["relaxations with the learned potential PET-MAD, which propose the guest's sites, 3 runs (108 to 187 atoms): 179 to 275 s each on 16 vCPUs (AMD EPYC).", "r²SCAN relaxation, 4 runs (108 to 109 atoms): 135 to 688 s each on 8 vCPUs (AMD EPYC, Intel Xeon).", "r²SCAN single point, with a search for lower electronic states, in the DFT code, 3 runs (108 to 187 atoms): 35 to 129 s each on one H200.", "r²SCAN single point, with a search for lower electronic states, in the DFT code, 7 runs (108 to 187 atoms): 518 to 4,064 s each on 16 vCPUs (AMD EPYC, Intel Xeon).", "PBEsol stresses of the perfect crystal, for its lattice, in the DFT code (1 atoms): 6 s on 16 vCPUs (AMD EPYC).", "PBEsol single point, with a search for lower electronic states, in the DFT code (108 atoms): 241 s on 16 vCPUs (AMD EPYC).", "PBEsol single point, with a search for lower electronic states, in the DFT code, 5 runs (108 to 188 atoms): 25 to 81 s each on one H100.", "RPBE stresses of the perfect crystal, for its lattice, in the DFT code (1 atoms): 5 s on 16 vCPUs (AMD EPYC).", "RPBE single point, with a search for lower electronic states, in the DFT code (108 atoms): 251 s on 16 vCPUs (AMD EPYC).", "RPBE single point, with a search for lower electronic states, in the DFT code, 2 runs (108 to 187 atoms): 24 to 74 s each on one H200.", "r²SCAN relaxation (187 atoms): 13 s on one H200.", "r²SCAN relaxation, 8 runs (187 atoms): 193 to 409 s each on 16 vCPUs (AMD EPYC, Intel Xeon).", "r²SCAN single point, with a search for lower electronic states, in the DFT code, in which at least one calculation stopped for want of memory: 239 s on 16 vCPUs (Intel Xeon).", "r²SCAN single point, with a search for lower electronic states, in the DFT code (187 atoms): 1,318 s on 32 vCPUs (AMD EPYC).", "PBEsol single point, with a search for lower electronic states, in the DFT code, 2 runs (187 atoms): 68 to 77 s each on one H200.", "RPBE single point, with a search for lower electronic states, in the DFT code, 5 runs (187 to 188 atoms): 44 to 62 s each on one H100.", "r²SCAN relaxation, 6 runs (187 to 188 atoms): 48 to 64 s each on one H100.", "r²SCAN single point, with a search for lower electronic states, in the DFT code, 4 runs (187 to 188 atoms): 85 to 98 s each on one H100."]}